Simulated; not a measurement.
{"material": "amorphous La₀.₇Sc₀.₃O₁.₅ on 4H-SiC", "family": "amorphous insulators on GaN and silicon carbide", "design": {"channel": "4H-SiC", "host": "La", "guest": "Sc", "share": 0.3, "nitrogen": 0}, "what": "one periodic stack of amorphous La₀.₇Sc₀.₃O₁.₅ and 4H-SiC(0001), with two interfaces", "formula": "La25Sc11C120H24O66Si120", "method": "Quenched from the melt with the learned potential PET-MAD, and partly relaxed in r²SCAN with the channel's inner planes held. The barriers use this stack's line-up, HSE06 edges for the channel, and dielectric-dependent PBE0 edges for the vibrating glass. The channel is two mirrored halves, whose backs are capped with hydrogen and face each other across a gap.", "check_against_measurements": {"summary": "Barriers for holes were compared with 18 photoemission values from three groups, mostly of simple oxides on GaN. A change of insulator within one group's values was 0.63 eV off, against 1.03 eV for predicting no change, but among the metal oxides alone it was hardly better than predicting no change. Barriers for electrons failed the same check (1.6 eV off, no better than no change), and oxynitrides, the interface's own dipole and the other properties are unchecked.", "properties": {"barrier for holes": {"bar": "missed, with an error in a change of 0.63 eV, where 0.5 was allowed and predicting no change gives 1.03", "least_change_taken_as_resolved": "0.65 eV"}}, "failed": {"barrier for electrons": "an error in a change of 1.63 eV, against a bar of 0.50 and 1.60 for predicting no change"}}, "known_limit": "Against 12 measured cases on GaN and SiC, ten of this method's conduction edges were within about 0.8 eV, as often high as low. MgO's was about 3 eV too low, and that of an oxide of Al and Ti 1.5 eV too high. So a change in the barrier for electrons between insulators was no better than predicting none.", "caveats": ["By our own rule, a cell is partly crystallised if its cations' strongest Bragg peak is over half a perfect crystal's. Glassy ones have 0.15 to 0.4 of it, and some lie between.", "The hybrid's gaps of these glasses can miss those of real films by about 2 eV either way. Silica's is 9.9 eV against a measured 8.9 (Afanas'ev and Stesmans, 2000), and MgO's barriers on GaN are 2.3 eV for holes and 0.1 for electrons, against a measured 1.2 and 2.8 (Supardan and colleagues, 2019)."], "quench_ps": 13.8, "partly_crystallised": false, "strongest_bragg_peak_of_the_cations": 0.323, "barriers_ev": {"electrons": 0.393, "holes": 1.643}, "r2scan_gap_at_one_k_point_ev": 1.778, "largest_force_left_ev_angstrom": 0.265, "structure_from_learned_potential": {"lattice_angstrom": [[9.228, 5.328, 0.0], [-9.228, 5.328, 0.0], [0.0, 0.0, 45.332]], "sites_fractional": [["Si", 0.999, 0.4981, 0.6069], ["Si", 0.1646, 0.8317, 0.606], ["Si", 0.9992, 0.0006, 0.6064], ["Si", 0.1699, 0.3349, 0.6062], ["Si", 0.337, 0.6686, 0.6047], ["Si", 0.3351, 0.1667, 0.605], ["Si", 0.5014, 0.5026, 0.6052], ["Si", 0.6668, 0.8409, 0.6038], ["Si", 0.4978, 0.9985, 0.5991], ["Si", 0.6639, 0.331, 0.6058], ["Si", 0.8329, 0.6673, 0.6066], ["Si", 0.8344, 0.1669, 0.6034], ["C", 0.166, 0.6657, 0.5919], ["C", 0.33, 0.9982, 0.5904], ["C", 0.1672, 0.167, 0.5917], ["C", 0.334, 0.5003, 0.5909], ["C", 0.4994, 0.8332, 0.5887], ["C", 0.5007, 0.3345, 0.5909], ["C", 0.668, 0.6708, 0.5915], ["C", 0.8357, 0.0022, 0.5901], ["C", 0.6669, 0.1674, 0.59], ["C", 0.8324, 0.4992, 0.5922], ["C", 0.9994, 0.8334, 0.5917], ["C", 0.0023, 0.3347, 0.5914], ["Si", 0.1658, 0.6661, 0.5498], ["Si", 0.3322, 0.9993, 0.5486], ["Si", 0.1665, 0.1669, 0.5497], ["Si", 0.3331, 0.4996, 0.5494], ["Si", 0.4997, 0.8329, 0.5479], ["Si", 0.5002, 0.3339, 0.5494], ["Si", 0.6672, 0.6673, 0.5496], ["Si", 0.8343, 0.0003, 0.5489], ["Si", 0.6667, 0.1671, 0.5484], ["Si", 0.8332, 0.5001, 0.55], ["Si", 0.9996, 0.8331, 0.5498], ["Si", 0.001, 0.3341, 0.5495], ["C", 0.1667, 0.5, 0.5352], ["C", 0.3333, 0.8333, 0.5352], ["C", 0.1667, 1.0, 0.5352], ["C", 0.3333, 0.3333, 0.5352], ["C", 0.5, 0.6667, 0.5352], ["C", 0.5, 0.1667, 0.5352], ["C", 0.6667, 0.5, 0.5352], ["C", 0.8333, 0.8333, 0.5352], ["C", 0.6667, 1.0, 0.5352], ["C", 0.8333, 0.3333, 0.5352], ["C", 0.0, 0.6667, 0.5352], ["C", 0.0, 0.1667, 0.5352], ["Si", 0.1667, 0.5, 0.4934], ["Si", 0.3333, 0.8333, 0.4934], ["Si", 0.1667, 1.0, 0.4934], ["Si", 0.3333, 0.3333, 0.4934], ["Si", 0.5, 0.6667, 0.4934], ["Si", 0.5, 0.1667, 0.4934], ["Si", 0.6667, 0.5, 0.4934], ["Si", 0.8333, 0.8333, 0.4934], ["Si", 0.6667, 1.0, 0.4934], ["Si", 0.8333, 0.3333, 0.4934], ["Si", 0.0, 0.6667, 0.4934], ["Si", 0.0, 0.1667, 0.4934], ["C", 0.1667, 0.6667, 0.4795], ["C", 0.3333, 0.0, 0.4795], ["C", 0.1667, 0.1667, 0.4795], ["C", 0.3333, 0.5, 0.4795], ["C", 0.5, 0.8333, 0.4795], ["C", 0.5, 0.3333, 0.4795], ["C", 0.6667, 0.6667, 0.4795], ["C", 0.8333, 0.0, 0.4795], ["C", 0.6667, 0.1667, 0.4795], ["C", 0.8333, 0.5, 0.4795], ["C", 0.0, 0.8333, 0.4795], ["C", 0.0, 0.3333, 0.4795], ["Si", 0.1667, 0.6667, 0.4379], ["Si", 0.3333, 0.0, 0.4379], ["Si", 0.1667, 0.1667, 0.4379], ["Si", 0.3333, 0.5, 0.4379], ["Si", 0.5, 0.8333, 0.4379], ["Si", 0.5, 0.3333, 0.4379], ["Si", 0.6667, 0.6667, 0.4379], ["Si", 0.8333, 0.0, 0.4379], ["Si", 0.6667, 0.1667, 0.4379], ["Si", 0.8333, 0.5, 0.4379], ["Si", 0.0, 0.8333, 0.4379], ["Si", 0.0, 0.3333, 0.4379], ["C", 1.0, 0.5, 0.4241], ["C", 0.1667, 0.8333, 0.4241], ["C", 0.0, 0.0, 0.4241], ["C", 0.1667, 0.3333, 0.4241], ["C", 0.3333, 0.6667, 0.4241], ["C", 0.3333, 0.1667, 0.4241], ["C", 0.5, 0.5, 0.4241], ["C", 0.6667, 0.8333, 0.4241], ["C", 0.5, 1.0, 0.4241], ["C", 0.6667, 0.3333, 0.4241], ["C", 0.8333, 0.6667, 0.4241], ["C", 0.8333, 0.1667, 0.4241], ["Si", 1.0, 0.5, 0.3824], ["Si", 0.1667, 0.8333, 0.3824], ["Si", 0.0, 0.0, 0.3824], ["Si", 0.1667, 0.3333, 0.3824], ["Si", 0.3333, 0.6667, 0.3824], ["Si", 0.3333, 0.1667, 0.3824], ["Si", 0.5, 0.5, 0.3824], ["Si", 0.6667, 0.8333, 0.3824], ["Si", 0.5, 1.0, 0.3824], ["Si", 0.6667, 0.3333, 0.3824], ["Si", 0.8333, 0.6667, 0.3824], ["Si", 0.8333, 0.1667, 0.3824], ["C", 0.1667, 0.6667, 0.3684], ["C", 0.3333, 0.0, 0.3684], ["C", 0.1667, 0.1667, 0.3684], ["C", 0.3333, 0.5, 0.3684], ["C", 0.5, 0.8333, 0.3684], ["C", 0.5, 0.3333, 0.3684], ["C", 0.6667, 0.6667, 0.3684], ["C", 0.8333, 0.0, 0.3684], ["C", 0.6667, 0.1667, 0.3684], ["C", 0.8333, 0.5, 0.3684], ["C", 0.0, 0.8333, 0.3684], ["C", 0.0, 0.3333, 0.3684], ["H", 0.1667, 0.6667, 0.3448], ["H", 0.3333, 0.0, 0.3448], ["H", 0.1667, 0.1667, 0.3448], ["H", 0.3333, 0.5, 0.3448], ["H", 0.5, 0.8333, 0.3448], ["H", 0.5, 0.3333, 0.3448], ["H", 0.6667, 0.6667, 0.3448], ["H", 0.8333, 0.0, 0.3448], ["H", 0.6667, 0.1667, 0.3448], ["H", 0.8333, 0.5, 0.3448], ["H", 0.0, 0.8333, 0.3448], ["H", 0.0, 0.3333, 0.3448], ["Si", 0.9979, 0.5001, 0.997], ["Si", 0.1652, 0.8337, 0.9987], ["Si", 0.0007, 0.0014, 0.9991], ["Si", 0.1732, 0.3366, 0.9968], ["Si", 0.3321, 0.6737, 0.0001], ["Si", 0.3396, 0.1687, 0.9986], ["Si", 0.5062, 0.4973, 0.0012], ["Si", 0.661, 0.8274, 0.0005], ["Si", 0.5033, 0.0024, 0.0047], ["Si", 0.6728, 0.336, 0.0008], ["Si", 0.8324, 0.6693, 0.0004], ["Si", 0.8318, 0.1618, 0.9977], ["C", 0.163, 0.6663, 0.0133], ["C", 0.3326, 0.9998, 0.0136], ["C", 0.1708, 0.1688, 0.0124], ["C", 0.3372, 0.5043, 0.0124], ["C", 0.4999, 0.8339, 0.0154], ["C", 0.5026, 0.3306, 0.0147], ["C", 0.6664, 0.6662, 0.0151], ["C", 0.8312, 0.9971, 0.0131], ["C", 0.6714, 0.1686, 0.0144], ["C", 0.8363, 0.5032, 0.014], ["C", 0.0015, 0.8359, 0.0137], ["C", 0.0011, 0.3324, 0.011], ["Si", 0.1651, 0.6661, 0.055], ["Si", 0.3328, 0.9999, 0.0556], ["Si", 0.1675, 0.1674, 0.0546], ["Si", 0.3335, 0.5005, 0.0547], ["Si", 0.5, 0.8333, 0.0564], ["Si", 0.5002, 0.3326, 0.0558], ["Si", 0.6667, 0.6667, 0.056], ["Si", 0.8332, 0.9997, 0.055], ["Si", 0.6679, 0.167, 0.0559], ["Si", 0.8344, 0.5009, 0.0553], ["Si", 0.0005, 0.8339, 0.0552], ["Si", 0.0003, 0.3332, 0.054], ["C", 0.1667, 0.5, 0.0693], ["C", 0.3333, 0.8333, 0.0693], ["C", 0.1667, 1.0, 0.0693], ["C", 0.3333, 0.3333, 0.0693], ["C", 0.5, 0.6667, 0.0693], ["C", 0.5, 0.1667, 0.0693], ["C", 0.6667, 0.5, 0.0693], ["C", 0.8333, 0.8333, 0.0693], ["C", 0.6667, 1.0, 0.0693], ["C", 0.8333, 0.3333, 0.0693], ["C", 0.0, 0.6667, 0.0693], ["C", 0.0, 0.1667, 0.0693], ["Si", 0.1667, 0.5, 0.1111], ["Si", 0.3333, 0.8333, 0.1111], ["Si", 0.1667, 1.0, 0.1111], ["Si", 0.3333, 0.3333, 0.1111], ["Si", 0.5, 0.6667, 0.1111], ["Si", 0.5, 0.1667, 0.1111], ["Si", 0.6667, 0.5, 0.1111], ["Si", 0.8333, 0.8333, 0.1111], ["Si", 0.6667, 1.0, 0.1111], ["Si", 0.8333, 0.3333, 0.1111], ["Si", 0.0, 0.6667, 0.1111], ["Si", 0.0, 0.1667, 0.1111], ["C", 0.1667, 0.6667, 0.125], ["C", 0.3333, 0.0, 0.125], ["C", 0.1667, 0.1667, 0.125], ["C", 0.3333, 0.5, 0.125], ["C", 0.5, 0.8333, 0.125], ["C", 0.5, 0.3333, 0.125], ["C", 0.6667, 0.6667, 0.125], ["C", 0.8333, 0.0, 0.125], ["C", 0.6667, 0.1667, 0.125], ["C", 0.8333, 0.5, 0.125], ["C", 0.0, 0.8333, 0.125], ["C", 0.0, 0.3333, 0.125], ["Si", 0.1667, 0.6667, 0.1666], ["Si", 0.3333, 0.0, 0.1666], ["Si", 0.1667, 0.1667, 0.1666], ["Si", 0.3333, 0.5, 0.1666], ["Si", 0.5, 0.8333, 0.1666], ["Si", 0.5, 0.3333, 0.1666], ["Si", 0.6667, 0.6667, 0.1666], ["Si", 0.8333, 0.0, 0.1666], ["Si", 0.6667, 0.1667, 0.1666], ["Si", 0.8333, 0.5, 0.1666], ["Si", 0.0, 0.8333, 0.1666], ["Si", 0.0, 0.3333, 0.1666], ["C", 1.0, 0.5, 0.1804], ["C", 0.1667, 0.8333, 0.1804], ["C", 0.0, 0.0, 0.1804], ["C", 0.1667, 0.3333, 0.1804], ["C", 0.3333, 0.6667, 0.1804], ["C", 0.3333, 0.1667, 0.1804], ["C", 0.5, 0.5, 0.1804], ["C", 0.6667, 0.8333, 0.1804], ["C", 0.5, 1.0, 0.1804], ["C", 0.6667, 0.3333, 0.1804], ["C", 0.8333, 0.6667, 0.1804], ["C", 0.8333, 0.1667, 0.1804], ["Si", 1.0, 0.5, 0.2222], ["Si", 0.1667, 0.8333, 0.2222], ["Si", 0.0, 0.0, 0.2222], ["Si", 0.1667, 0.3333, 0.2222], ["Si", 0.3333, 0.6667, 0.2222], ["Si", 0.3333, 0.1667, 0.2222], ["Si", 0.5, 0.5, 0.2222], ["Si", 0.6667, 0.8333, 0.2222], ["Si", 0.5, 1.0, 0.2222], ["Si", 0.6667, 0.3333, 0.2222], ["Si", 0.8333, 0.6667, 0.2222], ["Si", 0.8333, 0.1667, 0.2222], ["C", 0.1667, 0.6667, 0.2361], ["C", 0.3333, 0.0, 0.2361], ["C", 0.1667, 0.1667, 0.2361], ["C", 0.3333, 0.5, 0.2361], ["C", 0.5, 0.8333, 0.2361], ["C", 0.5, 0.3333, 0.2361], ["C", 0.6667, 0.6667, 0.2361], ["C", 0.8333, 0.0, 0.2361], ["C", 0.6667, 0.1667, 0.2361], ["C", 0.8333, 0.5, 0.2361], ["C", 0.0, 0.8333, 0.2361], ["C", 0.0, 0.3333, 0.2361], ["H", 0.1667, 0.6667, 0.2597], ["H", 0.3333, 0.0, 0.2597], ["H", 0.1667, 0.1667, 0.2597], ["H", 0.3333, 0.5, 0.2597], ["H", 0.5, 0.8333, 0.2597], ["H", 0.5, 0.3333, 0.2597], ["H", 0.6667, 0.6667, 0.2597], ["H", 0.8333, 0.0, 0.2597], ["H", 0.6667, 0.1667, 0.2597], ["H", 0.8333, 0.5, 0.2597], ["H", 0.0, 0.8333, 0.2597], ["H", 0.0, 0.3333, 0.2597], ["Sc", 0.8886, 0.8176, 0.8647], ["O", 0.0716, 0.2467, 0.7284], ["O", 0.2934, 0.7413, 0.8358], ["La", 0.7871, 0.9356, 0.9283], ["La", 0.9818, 0.2558, 0.6764], ["La", 0.2149, 0.6788, 0.6764], ["Sc", 0.5701, 0.4937, 0.8771], ["O", 0.1652, 0.8341, 0.6422], ["O", 0.7207, 0.4744, 0.9056], ["O", 0.2185, 0.8018, 0.7797], ["O", 0.3161, 0.6686, 0.8962], ["O", 0.0236, 0.5509, 0.8862], ["O", 0.2604, 0.4466, 0.7718], ["O", 0.1316, 0.0256, 0.7588], ["O", 0.4233, 0.9096, 0.6998], ["O", 0.0439, 0.5051, 0.7665], ["La", 0.6005, 0.0398, 0.666], ["La", 0.1257, 0.9513, 0.8086], ["O", 0.9879, 0.5027, 0.9609], ["O", 0.3372, 0.7021, 0.9648], ["O", 0.8006, 0.2616, 0.8667], ["La", 0.1637, 0.4315, 0.876], ["O", 0.8278, 0.6793, 0.9651], ["La", 0.7811, 0.2439, 0.7504], ["O", 0.8145, 0.0566, 0.7735], ["La", 0.8393, 0.4774, 0.8466], ["Sc", 0.0632, 0.9033, 0.6724], ["O", 0.3783, 0.0472, 0.8228], ["La", 0.3609, 0.3166, 0.6745], ["O", 0.9969, 0.4911, 0.6431], ["Sc", 0.155, 0.4625, 0.7354], ["O", 0.4078, 0.5132, 0.8529], ["O", 0.5803, 0.3411, 0.8486], ["O", 0.746, 0.4519, 0.745], ["La", 0.3126, 0.0098, 0.7294], ["O", 0.2659, 0.2261, 0.8032], ["Sc", 0.342, 0.4327, 0.8116], ["O", 0.133, 0.4246, 0.8257], ["O", 0.768, 0.3044, 0.8029], ["La", 0.8987, 0.9552, 0.736], ["O", 0.7122, 0.9454, 0.703], ["O", 0.5622, 0.1775, 0.9179], ["La", 0.5156, 0.7725, 0.8645], ["O", 0.3352, 0.6012, 0.7133], ["Sc", 0.4326, 0.9126, 0.8025], ["La", 0.5269, 0.2636, 0.7971], ["La", 0.7985, 0.4648, 0.6782], ["O", 0.8857, 0.7952, 0.6994], ["O", 0.6582, 0.7127, 0.7455], ["La", 0.1688, 0.1525, 0.9277], ["O", 0.6592, 0.8648, 0.6389], ["O", 0.6861, 0.3347, 0.9654], ["O", 0.6574, 0.3115, 0.6415], ["O", 0.1905, 0.0815, 0.6953], ["La", 0.4115, 0.9378, 0.9365], ["O", 0.4023, 0.3686, 0.9083], ["O", 0.9028, 0.9544, 0.8343], ["O", 0.3578, 0.1697, 0.9623], ["O", 0.8262, 0.1647, 0.6391], ["Sc", 0.19, 0.7516, 0.8713], ["O", 0.521, 0.052, 0.7651], ["Sc", 0.2222, 0.2415, 0.759], ["O", 0.7458, 0.2339, 0.6971], ["La", 0.9704, 0.6875, 0.9301], ["La", 0.5341, 0.1167, 0.8685], ["O", 0.3435, 0.1605, 0.6403], ["O", 0.1699, 0.842, 0.9626], ["Sc", 0.5842, 0.4927, 0.7413], ["La", 0.8539, 0.152, 0.8233], ["O", 0.0309, 0.7668, 0.8486], ["O", 0.5904, 0.4831, 0.6969], ["O", 0.1286, 0.7953, 0.7077], ["La", 0.669, 0.7178, 0.6742], ["La", 0.8357, 0.306, 0.9233], ["O", 0.1748, 0.3359, 0.6427], ["O", 0.7256, 0.6407, 0.8466], ["O", 0.5405, 0.4901, 0.7906], ["O", 0.5977, 0.9498, 0.9023], ["O", 0.02, 0.2282, 0.9051], ["Sc", 0.5504, 0.3445, 0.9364], ["O", 0.9976, 0.007, 0.9633], ["O", 0.4092, 0.2785, 0.7425], ["O", 0.8307, 0.6657, 0.6428], ["La", 0.6933, 0.7397, 0.7994], ["O", 0.8129, 0.1443, 0.9618], ["O", 0.9072, 0.781, 0.7812], ["Sc", 0.2112, 0.6067, 0.7968], ["O", 0.359, 0.6857, 0.6397], ["O", 0.6325, 0.8069, 0.9651], ["La", 0.5089, 0.8138, 0.7371], ["O", 0.606, 0.9807, 0.8321], ["O", 0.4425, 0.7284, 0.7896], ["La", 0.4233, 0.5854, 0.936], ["O", 0.0216, 0.4699, 0.7036], ["O", 0.9935, 0.998, 0.6423], ["O", 0.9618, 0.8902, 0.9053], ["O", 0.291, 0.9347, 0.894], ["O", 0.5218, 0.4845, 0.9657], ["La", 0.982, 0.668, 0.748], ["O", 0.6226, 0.6931, 0.8998], ["O", 0.5041, 0.5049, 0.6409], ["O", 0.1954, 0.3445, 0.961]]}, "structure_after_r2scan": {"lattice_angstrom": [[9.228, 5.328, 0.0], [-9.228, 5.328, 0.0], [0.0, 0.0, 45.332]], "sites_fractional": [["Si", 0.0011, 0.5017, 0.6066], ["Si", 0.1651, 0.831, 0.6058], ["Si", 0.9987, 0.9997, 0.6058], ["Si", 0.1703, 0.3351, 0.6062], ["Si", 0.3358, 0.6688, 0.6042], ["Si", 0.3351, 0.1673, 0.6054], ["Si", 0.5014, 0.5043, 0.6049], ["Si", 0.6685, 0.8411, 0.6038], ["Si", 0.4985, 0.9988, 0.5943], ["Si", 0.6634, 0.3313, 0.6058], ["Si", 0.8331, 0.6671, 0.6064], ["Si", 0.8386, 0.1687, 0.6037], ["C", 0.1671, 0.6672, 0.5912], ["C", 0.3311, 0.9992, 0.5906], ["C", 0.1675, 0.1666, 0.5918], ["C", 0.3339, 0.501, 0.5909], ["C", 0.5002, 0.8335, 0.5886], ["C", 0.5002, 0.3348, 0.5912], ["C", 0.6685, 0.6712, 0.5914], ["C", 0.8364, 0.0028, 0.59], ["C", 0.668, 0.167, 0.5905], ["C", 0.832, 0.4989, 0.5921], ["C", 0.0002, 0.8334, 0.5917], ["C", 0.0036, 0.3365, 0.5915], ["Si", 0.1657, 0.6659, 0.5496], ["Si", 0.3316, 0.9994, 0.5481], ["Si", 0.1667, 0.1671, 0.5498], ["Si", 0.3325, 0.4994, 0.5494], ["Si", 0.4999, 0.8323, 0.5474], ["Si", 0.5, 0.3343, 0.5496], ["Si", 0.6676, 0.6675, 0.5496], ["Si", 0.8348, 0.0004, 0.5489], ["Si", 0.6678, 0.1674, 0.548], ["Si", 0.8329, 0.5002, 0.55], ["Si", 0.9995, 0.8327, 0.5498], ["Si", 0.0016, 0.3342, 0.5497], ["C", 0.1667, 0.5, 0.5352], ["C", 0.3333, 0.8333, 0.5352], ["C", 0.1667, 1.0, 0.5352], ["C", 0.3333, 0.3333, 0.5352], ["C", 0.5, 0.6667, 0.5352], ["C", 0.5, 0.1667, 0.5352], ["C", 0.6667, 0.5, 0.5352], ["C", 0.8333, 0.8333, 0.5352], ["C", 0.6667, 1.0, 0.5352], ["C", 0.8333, 0.3333, 0.5352], ["C", 0.0, 0.6667, 0.5352], ["C", 0.0, 0.1667, 0.5352], ["Si", 0.1667, 0.5, 0.4934], ["Si", 0.3333, 0.8333, 0.4934], ["Si", 0.1667, 1.0, 0.4934], ["Si", 0.3333, 0.3333, 0.4934], ["Si", 0.5, 0.6667, 0.4934], ["Si", 0.5, 0.1667, 0.4934], ["Si", 0.6667, 0.5, 0.4934], ["Si", 0.8333, 0.8333, 0.4934], ["Si", 0.6667, 1.0, 0.4934], ["Si", 0.8333, 0.3333, 0.4934], ["Si", 0.0, 0.6667, 0.4934], ["Si", 0.0, 0.1667, 0.4934], ["C", 0.1667, 0.6667, 0.4795], ["C", 0.3333, 0.0, 0.4795], ["C", 0.1667, 0.1667, 0.4795], ["C", 0.3333, 0.5, 0.4795], ["C", 0.5, 0.8333, 0.4795], ["C", 0.5, 0.3333, 0.4795], ["C", 0.6667, 0.6667, 0.4795], ["C", 0.8333, 0.0, 0.4795], ["C", 0.6667, 0.1667, 0.4795], ["C", 0.8333, 0.5, 0.4795], ["C", 0.0, 0.8333, 0.4795], ["C", 0.0, 0.3333, 0.4795], ["Si", 0.1667, 0.6667, 0.4379], ["Si", 0.3333, 0.0, 0.4379], ["Si", 0.1667, 0.1667, 0.4379], ["Si", 0.3333, 0.5, 0.4379], ["Si", 0.5, 0.8333, 0.4379], ["Si", 0.5, 0.3333, 0.4379], ["Si", 0.6667, 0.6667, 0.4379], ["Si", 0.8333, 0.0, 0.4379], ["Si", 0.6667, 0.1667, 0.4379], ["Si", 0.8333, 0.5, 0.4379], ["Si", 0.0, 0.8333, 0.4379], ["Si", 0.0, 0.3333, 0.4379], ["C", 1.0, 0.5, 0.4241], ["C", 0.1667, 0.8333, 0.4241], ["C", 0.0, 0.0, 0.4241], ["C", 0.1667, 0.3333, 0.4241], ["C", 0.3333, 0.6667, 0.4241], ["C", 0.3333, 0.1667, 0.4241], ["C", 0.5, 0.5, 0.4241], ["C", 0.6667, 0.8333, 0.4241], ["C", 0.5, 1.0, 0.4241], ["C", 0.6667, 0.3333, 0.4241], ["C", 0.8333, 0.6667, 0.4241], ["C", 0.8333, 0.1667, 0.4241], ["Si", 1.0, 0.5, 0.3824], ["Si", 0.1667, 0.8333, 0.3824], ["Si", 0.0, 0.0, 0.3824], ["Si", 0.1667, 0.3333, 0.3824], ["Si", 0.3333, 0.6667, 0.3824], ["Si", 0.3333, 0.1667, 0.3824], ["Si", 0.5, 0.5, 0.3824], ["Si", 0.6667, 0.8333, 0.3824], ["Si", 0.5, 1.0, 0.3824], ["Si", 0.6667, 0.3333, 0.3824], ["Si", 0.8333, 0.6667, 0.3824], ["Si", 0.8333, 0.1667, 0.3824], ["C", 0.1667, 0.6667, 0.3684], ["C", 0.3333, 0.0, 0.3684], ["C", 0.1667, 0.1667, 0.3684], ["C", 0.3333, 0.5, 0.3684], ["C", 0.5, 0.8333, 0.3684], ["C", 0.5, 0.3333, 0.3684], ["C", 0.6667, 0.6667, 0.3684], ["C", 0.8333, 0.0, 0.3684], ["C", 0.6667, 0.1667, 0.3684], ["C", 0.8333, 0.5, 0.3684], ["C", 0.0, 0.8333, 0.3684], ["C", 0.0, 0.3333, 0.3684], ["H", 0.1667, 0.6667, 0.3448], ["H", 0.3333, 0.0, 0.3448], ["H", 0.1667, 0.1667, 0.3448], ["H", 0.3333, 0.5, 0.3448], ["H", 0.5, 0.8333, 0.3448], ["H", 0.5, 0.3333, 0.3448], ["H", 0.6667, 0.6667, 0.3448], ["H", 0.8333, 0.0, 0.3448], ["H", 0.6667, 0.1667, 0.3448], ["H", 0.8333, 0.5, 0.3448], ["H", 0.0, 0.8333, 0.3448], ["H", 0.0, 0.3333, 0.3448], ["Si", 0.9951, 0.4976, 0.997], ["Si", 0.1604, 0.8297, 0.9987], ["Si", 0.9973, 0.9988, 0.9991], ["Si", 0.1696, 0.3339, 0.997], ["Si", 0.3284, 0.672, 0.0002], ["Si", 0.3372, 0.168, 0.9984], ["Si", 0.5037, 0.4965, 0.0007], ["Si", 0.6598, 0.8258, 0.0009], ["Si", 0.5012, 0.0008, 0.0098], ["Si", 0.6699, 0.3358, 0.0004], ["Si", 0.8299, 0.6676, 0.0003], ["Si", 0.8294, 0.1587, 0.9977], ["C", 0.1602, 0.664, 0.0134], ["C", 0.331, 0.9979, 0.0131], ["C", 0.1683, 0.1665, 0.0123], ["C", 0.3347, 0.5031, 0.0122], ["C", 0.4979, 0.8326, 0.0156], ["C", 0.5004, 0.3298, 0.0145], ["C", 0.6643, 0.6644, 0.0151], ["C", 0.8292, 0.9955, 0.0134], ["C", 0.6692, 0.1678, 0.0142], ["C", 0.8339, 0.5014, 0.0139], ["C", 0.9991, 0.8342, 0.0137], ["C", 0.9982, 0.3301, 0.011], ["Si", 0.1639, 0.6651, 0.0549], ["Si", 0.3317, 0.9994, 0.0562], ["Si", 0.1672, 0.1673, 0.0544], ["Si", 0.3329, 0.5002, 0.0546], ["Si", 0.4997, 0.8324, 0.057], ["Si", 0.4999, 0.333, 0.0555], ["Si", 0.6667, 0.6663, 0.0558], ["Si", 0.8332, 0.9993, 0.055], ["Si", 0.6683, 0.1677, 0.0564], ["Si", 0.8339, 0.5009, 0.0551], ["Si", 0.9996, 0.833, 0.0551], ["Si", 0.0, 0.3326, 0.0539], ["C", 0.1667, 0.5, 0.0693], ["C", 0.3333, 0.8333, 0.0693], ["C", 0.1667, 1.0, 0.0693], ["C", 0.3333, 0.3333, 0.0693], ["C", 0.5, 0.6667, 0.0693], ["C", 0.5, 0.1667, 0.0693], ["C", 0.6667, 0.5, 0.0693], ["C", 0.8333, 0.8333, 0.0693], ["C", 0.6667, 1.0, 0.0693], ["C", 0.8333, 0.3333, 0.0693], ["C", 0.0, 0.6667, 0.0693], ["C", 0.0, 0.1667, 0.0693], ["Si", 0.1667, 0.5, 0.1111], ["Si", 0.3333, 0.8333, 0.1111], ["Si", 0.1667, 1.0, 0.1111], ["Si", 0.3333, 0.3333, 0.1111], ["Si", 0.5, 0.6667, 0.1111], ["Si", 0.5, 0.1667, 0.1111], ["Si", 0.6667, 0.5, 0.1111], ["Si", 0.8333, 0.8333, 0.1111], ["Si", 0.6667, 1.0, 0.1111], ["Si", 0.8333, 0.3333, 0.1111], ["Si", 0.0, 0.6667, 0.1111], ["Si", 0.0, 0.1667, 0.1111], ["C", 0.1667, 0.6667, 0.125], ["C", 0.3333, 0.0, 0.125], ["C", 0.1667, 0.1667, 0.125], ["C", 0.3333, 0.5, 0.125], ["C", 0.5, 0.8333, 0.125], ["C", 0.5, 0.3333, 0.125], ["C", 0.6667, 0.6667, 0.125], ["C", 0.8333, 0.0, 0.125], ["C", 0.6667, 0.1667, 0.125], ["C", 0.8333, 0.5, 0.125], ["C", 0.0, 0.8333, 0.125], ["C", 0.0, 0.3333, 0.125], ["Si", 0.1667, 0.6667, 0.1666], ["Si", 0.3333, 0.0, 0.1666], ["Si", 0.1667, 0.1667, 0.1666], ["Si", 0.3333, 0.5, 0.1666], ["Si", 0.5, 0.8333, 0.1666], ["Si", 0.5, 0.3333, 0.1666], ["Si", 0.6667, 0.6667, 0.1666], ["Si", 0.8333, 0.0, 0.1666], ["Si", 0.6667, 0.1667, 0.1666], ["Si", 0.8333, 0.5, 0.1666], ["Si", 0.0, 0.8333, 0.1666], ["Si", 0.0, 0.3333, 0.1666], ["C", 1.0, 0.5, 0.1804], ["C", 0.1667, 0.8333, 0.1804], ["C", 0.0, 0.0, 0.1804], ["C", 0.1667, 0.3333, 0.1804], ["C", 0.3333, 0.6667, 0.1804], ["C", 0.3333, 0.1667, 0.1804], ["C", 0.5, 0.5, 0.1804], ["C", 0.6667, 0.8333, 0.1804], ["C", 0.5, 1.0, 0.1804], ["C", 0.6667, 0.3333, 0.1804], ["C", 0.8333, 0.6667, 0.1804], ["C", 0.8333, 0.1667, 0.1804], ["Si", 1.0, 0.5, 0.2222], ["Si", 0.1667, 0.8333, 0.2222], ["Si", 0.0, 0.0, 0.2222], ["Si", 0.1667, 0.3333, 0.2222], ["Si", 0.3333, 0.6667, 0.2222], ["Si", 0.3333, 0.1667, 0.2222], ["Si", 0.5, 0.5, 0.2222], ["Si", 0.6667, 0.8333, 0.2222], ["Si", 0.5, 1.0, 0.2222], ["Si", 0.6667, 0.3333, 0.2222], ["Si", 0.8333, 0.6667, 0.2222], ["Si", 0.8333, 0.1667, 0.2222], ["C", 0.1667, 0.6667, 0.2361], ["C", 0.3333, 0.0, 0.2361], ["C", 0.1667, 0.1667, 0.2361], ["C", 0.3333, 0.5, 0.2361], ["C", 0.5, 0.8333, 0.2361], ["C", 0.5, 0.3333, 0.2361], ["C", 0.6667, 0.6667, 0.2361], ["C", 0.8333, 0.0, 0.2361], ["C", 0.6667, 0.1667, 0.2361], ["C", 0.8333, 0.5, 0.2361], ["C", 0.0, 0.8333, 0.2361], ["C", 0.0, 0.3333, 0.2361], ["H", 0.1667, 0.6667, 0.2597], ["H", 0.3333, 0.0, 0.2597], ["H", 0.1667, 0.1667, 0.2597], ["H", 0.3333, 0.5, 0.2597], ["H", 0.5, 0.8333, 0.2597], ["H", 0.5, 0.3333, 0.2597], ["H", 0.6667, 0.6667, 0.2597], ["H", 0.8333, 0.0, 0.2597], ["H", 0.6667, 0.1667, 0.2597], ["H", 0.8333, 0.5, 0.2597], ["H", 0.0, 0.8333, 0.2597], ["H", 0.0, 0.3333, 0.2597], ["Sc", 0.8926, 0.8198, 0.8627], ["O", 0.0517, 0.2402, 0.7334], ["O", 0.2889, 0.7315, 0.8363], ["La", 0.7733, 0.9189, 0.9285], ["La", 0.9881, 0.1906, 0.6765], ["La", 0.2183, 0.6751, 0.6764], ["Sc", 0.5608, 0.4859, 0.8769], ["O", 0.1696, 0.8362, 0.6418], ["O", 0.7112, 0.4701, 0.9047], ["O", 0.2095, 0.7815, 0.7813], ["O", 0.2997, 0.6461, 0.895], ["O", 0.0104, 0.538, 0.8885], ["O", 0.2434, 0.443, 0.7752], ["O", 0.1529, 0.0314, 0.7578], ["O", 0.4383, 0.9087, 0.6998], ["O", 0.0312, 0.4941, 0.7657], ["La", 0.6091, 0.0446, 0.6657], ["La", 0.1308, 0.9482, 0.8074], ["O", 0.9851, 0.4996, 0.9609], ["O", 0.3347, 0.7056, 0.9652], ["O", 0.7893, 0.2456, 0.8667], ["La", 0.1484, 0.4125, 0.8738], ["O", 0.8237, 0.6767, 0.9649], ["La", 0.8055, 0.2589, 0.7482], ["O", 0.784, 0.0102, 0.7732], ["La", 0.8429, 0.4652, 0.8469], ["Sc", 0.0654, 0.9009, 0.672], ["O", 0.3757, 0.0364, 0.823], ["La", 0.3729, 0.3265, 0.6738], ["O", 0.0047, 0.5075, 0.6424], ["Sc", 0.152, 0.4606, 0.7355], ["O", 0.3867, 0.495, 0.8505], ["O", 0.5818, 0.3416, 0.8471], ["O", 0.7586, 0.4549, 0.7418], ["La", 0.3346, 0.0282, 0.7274], ["O", 0.2868, 0.2425, 0.8015], ["Sc", 0.3859, 0.4634, 0.8069], ["O", 0.0543, 0.4282, 0.8289], ["O", 0.7575, 0.2843, 0.8002], ["La", 0.9102, 0.9528, 0.736], ["O", 0.7563, 0.9722, 0.6985], ["O", 0.5528, 0.172, 0.9176], ["La", 0.5071, 0.7562, 0.8646], ["O", 0.3345, 0.6007, 0.715], ["Sc", 0.422, 0.8921, 0.8035], ["La", 0.5265, 0.2536, 0.7966], ["La", 0.8082, 0.4564, 0.6778], ["O", 0.8949, 0.7827, 0.6995], ["O", 0.6609, 0.713, 0.7403], ["La", 0.1602, 0.1442, 0.9281], ["O", 0.6595, 0.8646, 0.6388], ["O", 0.6808, 0.3308, 0.9651], ["O", 0.6539, 0.3044, 0.6413], ["O", 0.1471, 0.0921, 0.6936], ["La", 0.4042, 0.9361, 0.9367], ["O", 0.3919, 0.3564, 0.9075], ["O", 0.926, 0.9647, 0.832], ["O", 0.3538, 0.1643, 0.9623], ["O", 0.8365, 0.1724, 0.6396], ["Sc", 0.1811, 0.7337, 0.8718], ["O", 0.4966, 0.0282, 0.7646], ["Sc", 0.2245, 0.2447, 0.7595], ["O", 0.7197, 0.2238, 0.6993], ["La", 0.9648, 0.6822, 0.9301], ["La", 0.529, 0.1082, 0.8686], ["O", 0.3411, 0.1566, 0.641], ["O", 0.1635, 0.8389, 0.9627], ["Sc", 0.5974, 0.4964, 0.7394], ["La", 0.8407, 0.1414, 0.8227], ["O", 0.022, 0.7512, 0.8478], ["O", 0.6, 0.4847, 0.6948], ["O", 0.1523, 0.8201, 0.7059], ["La", 0.6812, 0.7209, 0.6744], ["La", 0.8307, 0.2989, 0.9237], ["O", 0.1764, 0.3322, 0.6427], ["O", 0.7026, 0.6651, 0.8473], ["O", 0.565, 0.4974, 0.7868], ["O", 0.587, 0.9398, 0.9027], ["O", 0.0115, 0.2195, 0.9056], ["Sc", 0.5444, 0.3423, 0.936], ["O", 0.9902, 0.0024, 0.9633], ["O", 0.406, 0.2903, 0.7381], ["O", 0.8323, 0.6677, 0.6425], ["La", 0.7086, 0.7629, 0.7977], ["O", 0.8032, 0.1366, 0.9621], ["O", 0.9153, 0.7885, 0.7777], ["Sc", 0.184, 0.5847, 0.7986], ["O", 0.3605, 0.6921, 0.6391], ["O", 0.624, 0.8038, 0.9658], ["La", 0.5182, 0.8188, 0.7383], ["O", 0.6008, 0.9675, 0.8322], ["O", 0.4481, 0.7093, 0.7925], ["La", 0.4002, 0.5704, 0.9362], ["O", 0.0194, 0.4722, 0.705], ["O", 0.9889, 0.9966, 0.642], ["O", 0.9525, 0.8824, 0.9041], ["O", 0.2793, 0.9153, 0.8953], ["O", 0.5158, 0.4815, 0.9652], ["La", 0.9942, 0.6734, 0.7453], ["O", 0.5967, 0.672, 0.9023], ["O", 0.5036, 0.5094, 0.6407], ["O", 0.1895, 0.3387, 0.9612]]}, "definitions": "The barrier for holes is the channel's valence edge less the insulator's, and that for electrons is the insulator's conduction edge less the channel's. By our own rule, the glass's valence edge passes over one filled level for every 20 anions, which in oxides usually puts it 0.2 to 0.7 eV under the highest, and with nitrogen can put it further. Its conduction edge passes over up to as many empty levels that are spread over fewer than ten atoms.", "run_times": ["r²SCAN and HSE06 on the channel's crystal (8 atoms): 8 s on 16 vCPUs (Intel Xeon).", "melt, quench and vibrations of the glass with PET-MAD, 6 runs (100 atoms): 1,691 to 1,967 s each on 4 vCPUs (AMD EPYC).", "r²SCAN relaxation of the glass in the DFT code, 6 runs (100 atoms): 163 to 811 s each on 16 vCPUs (AMD EPYC, Intel Xeon).", "levels of the glass in the DFT code, once with HSE06 and twice with dielectric-dependent PBE0, 6 runs (100 atoms): 260 to 1,423 s each on 16 vCPUs (AMD EPYC, Intel Xeon).", "melt and quench of the insulator on the channel with PET-MAD, 10 runs (270 atoms): 634 to 1,962 s each on 16 vCPUs (AMD EPYC, Intel Xeon).", "r²SCAN relaxation of the stack in the DFT code, 10 runs (366 atoms): 245 to 580 s each on 16 vCPUs (AMD EPYC, Intel Xeon)."]}